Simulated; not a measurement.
{"formula": "TiV2As3", "space_group": "Pmc2_1", "property": "orbital make-up of the electronic states", "method": {"name": "r²SCAN, with Löwdin's projections of the states", "program": "our DFT code", "known_error": "In our tests on 61 crystals, our DFT code and VASP agreed within 0.05 eV on a centre and 1 point on a share nine times in ten, but another choice of orbitals often changes a share by 10 to 60% of itself, and typically moves a centre by 0.1 eV, or by 0.3 for an early metal's d and 0.7 for a metal's p."}, "notes": ["Our DFT code projects the states on free atoms' orbitals, made orthogonal by Löwdin's method, and our own script averages over energy, so counts and shares are approximate.", "A shell's centre is the mean energy of the middle 80% of its filled states, over all its element's atoms, and its marks are the means around their 10% and 90% points. Its count includes its share of the bonds, so a formally empty shell has one too.", "Energies are from the Fermi level, and states are counted down to −17 eV. A shell may have gaps between its marks, so its centre is a mean and needn't be a level. Weight in a distant band can pull a mark far out, and the centre too.", "Densities of states are of both spins, and are converged to about 5%, except beside narrow peaks and in dips. Those at the Fermi level are averaged over about 0.1 eV, so beside a steep edge they take in its tail.", "The rest of the states lies in shells that aren't named, such as most elements' outer s, or in no orbital, as between the atoms. Most metals' empty p shells aren't projected on, so their neighbours' counts and shares take in part of that weight.", "The remaining notes are on the crystal's structure and ground state.", "r²SCAN can give a metal moments that are too large, or that the real one lacks, and can choose the wrong order."], "structure": {"cell": {"a": 3.394, "b": 9.7, "c": 5.966}, "sites": [["Ti", "2a", 0, 0.1133, 0], ["V", "2a", 0, 0.2213, 0.4855], ["V", "2b", 0.5, 0.4694, 0.4977], ["As", "2a", 0, 0.3817, 0.7943], ["As", "2b", 0.5, 0.0674, 0.6716], ["As", "2b", 0.5, 0.2876, 0.1903]], "relaxed_in": "r²SCAN", "starting_structure": "a calculated one from the Alexandria database"}, "values": {"filled_shells": {"Ti 3d": {"electrons_per_atom": 2.9, "centre_eV": -2.13, "lower_mark_eV": -6.2, "upper_mark_eV": -0.5}, "V 3d": {"electrons_per_atom": 3.9, "centre_eV": -1.86, "lower_mark_eV": -4.9, "upper_mark_eV": -0.5}, "As 4s": {"electrons_per_atom": 1.6, "centre_eV": -11.39, "lower_mark_eV": -12.7, "upper_mark_eV": -8.5}, "As 4p": {"electrons_per_atom": 3.8, "centre_eV": -3.53, "lower_mark_eV": -5.7, "upper_mark_eV": -1.5}}, "states_at_the_fermi_level_per_eV_per_atom": 0.26, "mean_states_per_eV_per_atom_in_ranges_from_the_fermi_level": {"−1.5 to 0 eV": 0.68, "−0.3 to 0 eV": 0.26, "0 to 0.3 eV": 0.43, "0 to 1.5 eV": 0.79}, "shares_at_the_fermi_level_percent": {"V 3d": 48, "Ti 3d": 31, "As 4p": 16, "As 4s": 1, "the rest": 4}, "states_at_the_fermi_level_per_eV_per_atom_of_its_element": {"Ti 3d": 0.49, "V 3d": 0.38, "As 4s": 0.003, "As 4p": 0.087}}, "ground_state": {"method": "r²SCAN", "program": "our DFT code", "energy_above_hull_meV_per_atom": 96, "magnetic_order": "antiferromagnetic"}, "notes_on_the_results": {"notes": ["Within 1.5 eV of the Fermi level the density of states, per eV and atom and averaged over about 0.1 eV, is highest (1.36) at +1.35 eV. Within 1.5 eV of the Fermi level it is lowest (0.23) at −0.10 eV."]}, "run_times": {"this_property": ["Our DFT code, r²SCAN single point with density of states (24 atoms, 198 k-points, 836-point k-mesh for the density of states, spin-polarised): 14 min on 16 vCPUs (Intel Xeon)."]}}